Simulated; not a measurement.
{"formula": "Zr3N", "space_group": "R-3c", "property": "Bader charges", "method": {"name": "r²SCAN, with Bader's analysis of the density", "program": "our DFT code", "known_error": "In our tests on over 100 crystals, our DFT code's and VASP's mean charges of an element differed by 0.01 e in the median, and by about 0.3 e at most, in perchlorates, where our DFT code's match a calculation with all the electrons."}, "notes": ["A Bader charge is not an oxidation state: in a salt it's usually smaller, and in an alloy it also counts how the atoms share the space.", "Our own script averages the atoms' charges, and gives any maximum of the density on a bond between two like atoms of a non-metal or metalloid to those atoms.", "Electrons between the atoms, as in an electride, count as an atom's unless the density has a maximum there."], "structure": {"cell": {"a": 5.672, "c": 15.718}, "sites": [["Zr", "18e", 0.3488, 0, 0.25], ["N", "6b", 0, 0, 0]], "relaxed_in": "r²SCAN", "starting_structure": "a calculated one, made by putting other elements into a structure from the Materials Project or the Crystallography Open Database and relaxing it with the learned potential PET-OMat"}, "values": {"mean_charges_e": {"Zr": 0.66, "N": -1.99}, "mean_basin_volumes_Å3": {"Zr": 20.2, "N": 12.3}}, "ground_state": {"method": "r²SCAN", "program": "our DFT code", "energy_above_hull_meV_per_atom": 13, "magnetic_order": "none"}, "run_times": {"this_property": ["Our DFT code, r²SCAN single point with Bader charges (8 atoms, 9×9×9 k-mesh): 24 s on 4 vCPUs (AMD EPYC)."]}}